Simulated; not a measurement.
{"formula": "La2Ga2Sn", "space_group": "Cmcm", "property": "Mössbauer parameters", "of": {"nucleus": "119Sn"}, "method": {"name": "r²SCAN", "program": "dft", "known_error": "In our tests its isomer shifts missed 27 measured ones by 0.12 mm/s on average, and its splittings were typically a quarter off, and too large for tin(II)."}, "notes": ["The parameters are for atoms at rest. Velocities are for the γ ray of 23.87 keV. The splitting has the sign of eQVzz, for the excited level's tabulated quadrupole moment Q of −132 mb (Stone, IAEA, INDC(NDS)-0833, 2021).", "The hyperfine field rests on the calculated magnetic order, leaves out its orbital and dipolar parts, and isn't given as a value. At Sb in Pd₂MnSb it was 15% too large (Phys. Rev. C 13, OSTI 7362589).", "The isomer shift is against CaSnO₃ or SnO₂, from the density at the nucleus by a straight line that is fitted to the measured shifts of 27 sites. How well it ranks similar crystals hasn't been tested.", "Spin–orbit coupling is left out, which can move the gradients at and beside Sn. In our tests it moved some heavy elements' by next to nothing, and Bi's in Bi₂Se₃ by over half.", "The gradients are those of the magnetic state, whose order, uneven filling of the orbitals or slight distortion can give a site a gradient or an asymmetry that the structure's symmetry forbids.", "The remaining notes are on the crystal's structure and ground state.", "r²SCAN can give a metal moments that are too large, or that the real one lacks, and can choose the wrong order."], "caution": "The crystal's structure or ground state is in some doubt; see the notes after the results.", "structure": {"cell": {"a": 4.442, "b": 27.102, "c": 4.506}, "sites": [["La", "4c", 0, 0.0683, 0.25], ["La", "4c", 0, 0.7024, 0.25], ["Ga", "4c", 0, 0.388, 0.25], ["Ga", "4c", 0, 0.4783, 0.25], ["Sn", "4c", 0, 0.8296, 0.25]], "relaxed_in": "r²SCAN", "starting_structure": "a guess, made by putting other elements into a structure that a learned potential had relaxed, and scaling its cell"}, "values": {"sites": {"Sn": {"isomer_shift_mm_per_s": 1.86, "quadrupole_splitting_mm_per_s": 0.94, "Vzz_1e21_V_per_m2": -10.9, "asymmetry": 0.5, "Vzz_axis": "along c", "contact_hyperfine_field_T": null}}}, "ground_state": {"method": "r²SCAN", "program": "dft", "energy_above_hull_meV_per_atom": 20, "magnetic_order": "antiferromagnetic", "kind_of_order_is_decided_in_this_method": false}, "notes_on_the_results": {"notes": ["At Sn the calculation gives a contact hyperfine field of size 6.8 T.", "By Löwdin's projections, Sn's valence shell holds 1.27 s and 2.94 p electrons, of which the p orbital along the axis of Vzz holds 1.08 electrons, and the two across it 0.93 each on average. These counts move charge from anions to cations, so they compare only between sites with like neighbours, and to about 0.03 electron. In our tests an imbalance of under 0.2 electron followed the gradient poorly. In a few test crystals an s electron was worth about +3.6 mm/s of shift, and a p electron −0.4.", "The remaining notes are on the crystal's structure and ground state.", "The magnetic order is undecided, since the lowest states are too close to rank with confidence."]}, "run_times": {"this_property": ["r²SCAN single point with electric field gradients, 2 runs (20 atoms, spin-polarised): 83 s (336 k-points) and 92 s (162 k-points) on 16 vCPUs (AMD EPYC).", "r²SCAN single point (20 atoms, 216 k-points, spin-polarised): 1.9 min on 16 vCPUs (AMD EPYC).", "Together these used 78 vCPU-minutes."]}}